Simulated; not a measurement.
{"formula": "HgCdTe2", "space_group": "P3m1", "property": "quasiparticle band gap", "method": {"name": "G₀W₀ from HSE06, without phonons or spin–orbit coupling", "program": "dft", "known_error": "In our tests on six crystals whose gaps in r²SCAN are too narrow to start from, G₀W₀ from HSE06 without spin–orbit coupling was 0.1 to 0.5 eV wider than the measured gap."}, "notes": ["Spin–orbit coupling on Hg and Te can narrow the gap by tenths of an eV or more where their p or d states form a band edge, above all a degenerate one.", "The DFT code gives the quasiparticle levels, and our own scripts extrapolate them in plane waves and k-points and interpolate them onto a denser mesh of k-points."], "values": {"band_gap_eV": 0.81, "gap_type": "direct", "valence_top_at": "Γ", "conduction_bottom_at": "Γ", "least_direct_gap_eV": 0.81, "numerical_error_eV": 0.06, "quasiparticle_weight_at_valence_top": 0.76, "quasiparticle_weight_at_conduction_bottom": 0.78, "gap_between_the_same_states_in_HSE06_eV": 0.61, "gap_between_the_same_states_with_bare_exchange_eV": 4.9, "band_gap_with_spin_orbit_eV": null}, "structure": {"cell": {"a": 4.606, "c": 7.556}, "sites": [["Hg", "1a", 0, 0, 0], ["Cd", "1b", "1/3", "2/3", 0.4985], ["Te", "1a", 0, 0, 0.3747], ["Te", "1b", "1/3", "2/3", 0.8731]], "relaxed_in": "r²SCAN+rVV10", "starting_structure": "a calculated one from the Open Quantum Materials Database"}, "ground_state": {"method": "r²SCAN+rVV10", "program": "dft", "energy_above_hull_meV_per_atom": 9, "band_gap_eV": 0.21, "band_gap_with_spin_orbit_eV": 0.0, "magnetic_order": "none"}, "notes_on_the_results": {"notes": ["On 196 k-points, with the screening and the empty bands cut off at 100 eV, G₀W₀'s gap is an unconverged 0.75 eV. Extrapolating the mesh, from 100 and 196 points, changes that by +0.03 eV. Extrapolating the basis, by runs with harder PAW files and cutoffs of up to 260 eV on a coarser mesh, and by a remainder that is fitted to higher cutoffs in small cells, changes it by +0.02 eV. The numerical error is about ±0.06 eV, mostly from the basis.", "The gap with spin–orbit coupling isn't given as a value. The coupling leaves r²SCAN with little or no gap. Adding its shifts all the same would leave 0.60 eV, which may be far out."]}, "run_times": {"this_property": ["G₀W₀@HSE06 quasiparticle energies with their ground state, 2 runs (4 atoms, 351 bands, 100 eV screening cutoff): 11 s (4 k-points) and 41 s (36 k-points) on 4 vCPUs (AMD EPYC).", "G₀W₀@HSE06 quasiparticle energies with their ground state, 4 runs (4 atoms): from 7 s (4 k-points, 375 bands, 105 eV screening cutoff) to 42 s (100 k-points, 351 bands, 100 eV screening cutoff) on 16 vCPUs (AMD EPYC), summing to 83 s.", "G₀W₀@HSE06 quasiparticle energies with their ground state (4 atoms, 196 k-points, 351 bands, 100 eV screening cutoff): 34 s on 60 vCPUs (AMD EPYC).", "r²SCAN+rVV10 single point with band energies, 2 runs (4 atoms, 196 k-points): 7 s (bands at 1 k-point) and 11 s (bands at 40 k-points) on 4 vCPUs (AMD EPYC).", "r²SCAN single point, 2 runs (4 atoms): 4 s (75 k-points) and 8 s (320 k-points) on 4 vCPUs (AMD EPYC).", "r²SCAN single point with band energies, 4 runs (4 atoms, 196 k-points): from 7 s (bands at 7 k-points) to 11 s (bands at 117 k-points) on 4 vCPUs (AMD EPYC), summing to 33 s.", "r²SCAN+SOC single point with band energies (4 atoms, 144 k-points, with a search for the band edges over many further k-points): 8 s on 16 vCPUs (AMD EPYC).", "Together these used 66 vCPU-minutes."]}}